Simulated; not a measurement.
{"reaction": "[MoO₃(C₂H₄NO₂)(H₂O)]⁻ + C₂H₅NO₂ ⇌ [MoO₃(C₂H₄NO₂)(C₂H₅NO₂)]⁻ + H₂O", "what": "Exchange of hydroxide, oxide or water for C₂H₅NO₂, to give Mo(VI) with 2 × glycinate, at a net charge of −1", "ligand": {"name": "glycinate", "as_a_neutral_molecule": "C₂H₅NO₂", "SMILES_without_its_movable_protons,_and_with_its_donors_numbered": "[NH2:1]CC([O-:2])=[O:3]"}, "about": "An equilibrium in water at 25 °C and infinite dilution, of the sort that decides what wet etches, cleans and polishes dissolve and keep in solution. A complex here has one central atom, and is given in its lowest form found, with whatever number of bound waters that has. Ions and ligands are crossed to fill series, so many of these species would really precipitate, polymerise or react further, or form too slowly to be seen, and none of that is considered.", "series": ["Exchange of hydroxide, oxide or water for C₂H₅NO₂, to give M(VI) with 2 × glycinate, at a net charge of −1", "Exchange of hydroxide, oxide or water for L, with a charge of 0, to give Mo(VI) with 2 × L, at a net charge of −1", "Exchange of hydroxide, oxide or water for C₂H₅NO₂, to give Mo(VI) with n × glycinate, at a net charge of −1", "Exchange of hydroxide, oxide or water for C₂H₅NO₂, to give Mo(VI) with 2 × glycinate, at a net charge of q"], "method": {"solvent": "There are two models of the water, both inside a continuum. The fuller one gives each solute 12 explicit outer waters, beyond any that are bound to its centre. The other has no outer waters. The continuum has no hydrogen bonds, and hydrates small or highly charged ions too weakly, so without outer waters a reaction that neutralises charge is often too favourable by many powers of ten.", "structures": "The learned potential OrbMol-v2, with a cheap continuum and corrections from DFT, searched the number of bound waters, the donors, the protons' places, the shape and the conformation. The lowest forms were then relaxed in B3LYP-D4 by PySCF, in C-PCM water with SMD's radii, with def2-SVP on H to F, def2-TZVP on heavier atoms (less the main groups' f functions), and diffuse functions on N, chalcogens and halogens. They were ranked by their free energy in ωB97M-V, the main method, less 8 kJ/mol for each bound water, which is our estimate of its gain from outer waters. The lowest was given outer waters, as were any close second and any likely form with one or two more bound waters, which may last only among outer ones. The lowest of those was then taken, by that method and the potential's vibrations, or by DFT's own where those were in doubt. It's used in every method. The model with no outer waters uses the form from which that cluster was begun, which needn't be its own lowest. Except under its clusters, a species is described below as it is with no outer waters.", "outer_waters": "The learned potential searched about 250 arrangements of the outer waters on that form, and B3LYP-D4 relaxed the whole of the likeliest cluster in which the solute keeps its protons and ligands. Its vibrations are from one-sided differences of DFT's forces, less the potential's estimate of their anharmonic error. A solute X has the chemical potential of X(H₂O)₁₂, less that of (H₂O)₁₂ at a twelfth of the liquid's concentration. One minimum so stands for the liquid's many arrangements. Bound waters may come off as it relaxes, which leaves more than 12 outer ones, and those further ones are subtracted at water's own chemical potential. The solute's conformation isn't searched again among the waters, so it may keep an inner hydrogen bond that they would really open. A free ligand, or an ion with only water's ligands, usually has the mean of two or three independent searches. Any CCSD(T) value with outer waters is ωB97M-V's, plus what CCSD(T) changes in the reaction without them, in which each proton is for this counted as H₃O⁺ less H₂O. There is none if a species has another form among the waters.", "free_energies": "All methods share the terms for nuclear motion: a rigid rotor with B3LYP-D4's unscaled harmonic vibrations, from differences of its forces, with Grimme's free-rotor entropy for modes under about 100 cm⁻¹. Small imaginary wavenumbers, which waters' nearly free turns often give, count as real. The terms include the spin's multiplicity and the symmetry number, which for a complex and its clusters is that of its donors on the nearest ideal polyhedron, halved if it's chiral and its ligand isn't. A linear complex has the whole molecule's, if that is larger. Other forms, conformers and orbital degeneracy aren't counted. Solutes are at 1 mol/L, and water is the pure liquid.", "stand_ins": "So it searched again, with a closed-shell element standing in for the centre, for the forms and outer waters of [MoO₃(C₂H₄NO₂)(H₂O)]⁻, and for the forms and outer waters of [MoO₃(C₂H₄NO₂)(C₂H₅NO₂)]⁻. DFT relaxed both results with the real element, and the second was taken if it was clearly lower or a new form.", "energies": "Final energies are single points by PySCF, in the def2-TZVPD basis with density fitting, in SMD's continuum of water at 25 °C, with SMD18's radii for Br and I and at least 2 Å for each metal. Elements past Kr have def2's scalar-relativistic core potentials, and there is no other relativity, no spin–orbit coupling and no counterpoise correction. The second continuum is C-PCM, with 1.2 times the van der Waals radii (1.32 Å for H, and at least 2.4 Å for metals) and no surface tensions. The values in a vacuum are on the same structures. There most ions with two or more negative charges don't bind their last electrons, which only the basis holds in. CCSD(T) is a composite estimate of its basis limit in a vacuum, with ωB97M-V's solvation energy added: Hartree–Fock in quadruple zeta, MP2's correlation extrapolated from triple and quadruple zeta (both by PySCF), and Psi4's DLPNO-CCSD(T) less its local MP2 in triple zeta, with its normal cut-offs, but for a tight one on pairs and looser ones on triples. The bases are jun-cc-pV(n+d)Z for H, B to F and Al to Cl, cc-pwCVnZ for the d block, and aug-cc-pwCVnZ less its highest diffuse shell for the heavier p block, with core potentials from Cu on. The d block's outer cores and the heavier p block's d shells are correlated, and other cores are frozen. On 14 small reactions of ours, the local approximation was 0.014 eV (0.6% of their mean size) from canonical CCSD(T) on average, and at most 0.04 eV (3%), and bound every complex a little too weakly. The local approximation can err more for a metal's oxo ions than for other species. On seven such reactions it was within 0.04 eV of canonical CCSD(T) for four, and off by 1.0, 2.2 and 2.3 powers of ten for the rest, the last being for HMnO₄'s pKa with no outer waters, which it puts at −2.0 against the canonical −4.3 (about 50% off).", "water": "With outer waters, a water molecule's chemical potential is the step from (H₂O)₁₂ to (H₂O)₁₃, by the means of about 16 searches of each. Without them, it's that of one molecule in the continuum, at 55.34 mol/L.", "properties": "Charges, spins and Wiberg's bond orders are of ωB97M-V's orbitals in SMD, in intrinsic atomic orbitals that are built on the free atoms' Hartree–Fock orbitals. The frontier levels are that calculation's too, where the lowest empty one is often a diffuse state, and the dipole is about the centre of mass.", "tests": "Of 464 species that were searched again with twice the starts, 13 came out over 14 kJ/mol lower with outer waters, which is 2.5 powers of ten in a constant, and 13 as much higher. The largest fall was 25 kJ/mol. Of 925 searches of outer waters on ions that had several, 1 ended over 25 kJ/mol above their middle one, or the lower of two. Such a stray is left out, but wouldn't be noticed in a complex with a ligand, which nearly always has only one. In 189 reactions with no outer waters, ωB97M-V/def2-QZVPPD was 2.9 kJ/mol from the main method on average (4.2% of their free energies' mean size). In 189 reactions with no outer waters, ωB97M-V by Psi4 was 0.9 kJ/mol from the main method on average (1.3% of their free energies' mean size).", "runs": "The runs below include those on rival forms, whose warnings needn't apply to the forms that are used."}, "results": [{"model": "with 12 outer waters", "equation": "[MoO₃(C₂H₄NO₂)(H₂O)]⁻ + C₂H₅NO₂ ⇌ [MoO₃(C₂H₄NO₂)(C₂H₅NO₂)]⁻ + H₂O", "known_error": "We found too few measured constants of this sort to check it. As a rough guide, this is the check of our binding constants. Against 553 binding constants that were measured, or follow from measured constants, ωB97M-V's values with 12 outer waters were 2.5 powers of ten off on average (50% of their mean size), with a mean error of +1.8.", "scatter": "Independent searches of one solute's outer waters scatter by about 6 kJ/mol, which here is a standard deviation of about 1.5 in the value.", "log₁₀ K of exchange": {"ωB97M-V": 0.4, "PBE0-D3(BJ)": -0.3, "r²SCAN-D4": -1.0, "CCSD(T)": -0.3}, "agreement": "The 4 methods differ in sign, and span 1.4. They share the structures and the model of the water, whose errors aren't in that spread."}, {"model": "with no outer waters", "equation": "[MoO₃(C₂H₄NO₂)(H₂O)]⁻ + C₂H₅NO₂ ⇌ [MoO₃(C₂H₄NO₂)(C₂H₅NO₂)]⁻ + H₂O", "known_error": "We found too few measured constants of this sort to check it. As a rough guide, this is the check of our binding constants. Against 553 binding constants that were measured, or follow from measured constants, ωB97M-V's values with no outer waters were 9.3 powers of ten off on average (185% of their mean size), with a mean error of +9.3.", "log₁₀ K of exchange": {"ωB97M-V": 1.1, "PBE0-D3(BJ)": 1.5, "r²SCAN-D4": 1.4, "LC-ωPBE-D3(BJ)": 1.4, "CCSD(T)": 0.4}, "agreement": "The 5 methods agree in sign, and span 1.1, or 100% of ωB97M-V's value. They share the structures and the model of the water, whose errors aren't in that spread.", "in_another_continuum": {"ωB97M-V in C-PCM": 3.4}}], "free_energy's_parts_kJ_per_mol": {"ωB97M-V energy in a vacuum": -125.1, "ωB97M-V SMD solvation": 99.6, "B3LYP-D4 nuclear motion, with spin and symmetry": 19.1, "total with no outer waters": -6.4, "ωB97M-V change to the model with outer waters": 4.1, "total with 12 outer waters": -2.3}, "species": [{"species": "[MoO₃(C₂H₄NO₂)(H₂O)]⁻", "spin": "singlet", "coordination_number": 6, "shape": "distorted octahedral", "opposite_each_other": ["H₂O and O", "O and amine N of C₂H₄NO₂"], "bonds_to_the_centre": [{"donor": "carboxyl O of C₂H₄NO₂", "B3LYP-D4_lengths_Å": [2.169], "ωB97M-V_bond_orders": [0.32]}, {"donor": "amine N of C₂H₄NO₂", "B3LYP-D4_lengths_Å": [2.34], "ωB97M-V_bond_orders": [0.26]}, {"donor": "O", "B3LYP-D4_lengths_Å": [1.734, 1.744, 1.747], "ωB97M-V_bond_orders": [1.55, 1.49, 1.48]}, {"donor": "H₂O", "B3LYP-D4_lengths_Å": [2.456], "ωB97M-V_bond_orders": [0.14]}], "ωB97M-V_charges_e": {"Mo": 1.78, "C₂H₄NO₂": -0.54, "O, on average": -0.78, "H₂O": 0.1}, "most_positive_proton": {"on": "O", "ωB97M-V_charge_e": 0.425, "B3LYP-D4_bond_length_Å": 0.97}, "ωB97M-V_levels_eV": {"highest filled": -9.914, "lowest empty": 0.786}, "ωB97M-V_dipole_D": 14.02, "ωB97M-V_SMD_solvation_energy_kJ_per_mol": -377.0, "CCSD_T1_diagnostic": 0.0229, "B3LYP-D4_zero_point_energy_kJ_per_mol": 274.0, "symmetry_number": 0.5, "searched": {"relaxations by the learned potential": 1232, "constitutions ranked by DFT": 147, "forms that DFT began to relax": 39}, "other_forms": [{"form": "[MoO₃(C₂H₄NO₂)]⁻", "spin": "singlet", "shape": "trigonal bipyramidal", "donors": {"amine N of C₂H₄NO₂": 1, "carboxyl O of C₂H₄NO₂": 1, "O": 3}, "free_energy_above_it_with_no_outer_waters_kJ_per_mol": {"ωB97M-V": -6.3, "PBE0-D3(BJ)": -11.7, "r²SCAN-D4": -4.8, "LC-ωPBE-D3(BJ)": -9.2}}, {"form": "[MoO₂(C₂H₄NO₂)(OH)₂]⁻", "spin": "singlet", "shape": "octahedral", "donors": {"amine N of C₂H₄NO₂": 1, "carboxyl O of C₂H₄NO₂": 1, "OH": 2, "O": 2}, "free_energy_above_it_with_no_outer_waters_kJ_per_mol": {"ωB97M-V": 5.8, "PBE0-D3(BJ)": 8.0, "r²SCAN-D4": 6.4, "LC-ωPBE-D3(BJ)": 4.7}}], "forms_compared_with_outer_waters": {"about": "Each is from its own search, and as DFT left it. Their free energies are by ωB97M-V and the learned potential's vibrations, and are unsure by about 10 kJ/mol. ", "forms": [{"form": "[MoO₃(C₂H₄NO₂)(H₂O)]⁻", "spin": "singlet", "shape": "octahedral", "donors": {"amine N of C₂H₄NO₂": 1, "carboxyl O of C₂H₄NO₂": 1, "O": 3, "H₂O": 1}, "free_energy_kJ_per_mol": 0}, {"form": "[MoO₃(C₂H₄NO₂)]⁻", "spin": "singlet", "shape": "trigonal bipyramidal", "donors": {"amine N of C₂H₄NO₂": 1, "carboxyl O of C₂H₄NO₂": 1, "O": 3}, "free_energy_kJ_per_mol": 21}]}, "its_clusters_with_outer_waters": [{"hydrogen_bonds_given_to_the_outer_waters": 3, "hydrogen_bonds_taken_from_them": 8, "ωB97M-V_charge_on_them_e": -0.26, "B3LYP-D4_bonds_to_the_centre_Å": {"carboxyl O of C₂H₄NO₂": [2.204], "amine N of C₂H₄NO₂": [2.322], "O": [1.742, 1.746, 1.749], "H₂O": [2.318]}, "ωB97M-V_chemical_potential_less_that_with_no_outer_waters_kJ_per_mol": -17.2}]}, {"species": "C₂H₅NO₂", "spin": "singlet", "the_ligands'_movable_protons_are_on": {"amine N": 1}, "most_positive_proton": {"on": "N", "ωB97M-V_charge_e": 0.39, "B3LYP-D4_bond_length_Å": 1.029}, "ωB97M-V_most_negative_donor's_charge_e": -0.76, "ωB97M-V_levels_eV": {"highest filled": -9.966, "lowest empty": 1.012}, "ωB97M-V_dipole_D": 15.44, "ωB97M-V_SMD_solvation_energy_kJ_per_mol": -195.6, "CCSD_T1_diagnostic": 0.016, "B3LYP-D4_zero_point_energy_kJ_per_mol": 213.5, "symmetry_number": 1, "searched": {"relaxations by the learned potential": 264, "constitutions ranked by DFT": 4, "forms that DFT began to relax": 11}, "its_clusters_with_outer_waters": [{"hydrogen_bonds_given_to_the_outer_waters": 3, "hydrogen_bonds_taken_from_them": 3, "ωB97M-V_charge_on_them_e": -0.06, "ωB97M-V_chemical_potential_less_that_with_no_outer_waters_kJ_per_mol": -8.4}, {"hydrogen_bonds_given_to_the_outer_waters": 2, "hydrogen_bonds_taken_from_them": 3, "ωB97M-V_charge_on_them_e": -0.11, "ωB97M-V_chemical_potential_less_that_with_no_outer_waters_kJ_per_mol": -5.4}, {"hydrogen_bonds_given_to_the_outer_waters": 3, "hydrogen_bonds_taken_from_them": 5, "ωB97M-V_charge_on_them_e": -0.12, "ωB97M-V_chemical_potential_less_that_with_no_outer_waters_kJ_per_mol": -6.4}]}, {"species": "[MoO₃(C₂H₄NO₂)(C₂H₅NO₂)]⁻", "spin": "singlet", "coordination_number": 6, "shape": "distorted octahedral", "opposite_each_other": ["O and amine N of C₂H₄NO₂", "O and carboxyl O of C₂H₄NO₂", "O and carboxyl O of C₂H₅NO₂"], "bonds_to_the_centre": [{"donor": "carboxyl O of C₂H₄NO₂", "B3LYP-D4_lengths_Å": [2.172], "ωB97M-V_bond_orders": [0.32]}, {"donor": "amine N of C₂H₄NO₂", "B3LYP-D4_lengths_Å": [2.32], "ωB97M-V_bond_orders": [0.27]}, {"donor": "carboxyl O of C₂H₅NO₂", "B3LYP-D4_lengths_Å": [2.392], "ωB97M-V_bond_orders": [0.17]}, {"donor": "O", "B3LYP-D4_lengths_Å": [1.73, 1.742, 1.764], "ωB97M-V_bond_orders": [1.58, 1.51, 1.37]}], "ωB97M-V_charges_e": {"Mo": 1.79, "C₂H₄NO₂": -0.53, "C₂H₅NO₂": 0.04, "O, on average": -0.77}, "the_ligands'_movable_protons_are_on": {"amine N": 1}, "most_positive_proton": {"on": "N", "ωB97M-V_charge_e": 0.379, "B3LYP-D4_bond_length_Å": 1.027}, "ωB97M-V_levels_eV": {"highest filled": -9.947, "lowest empty": 0.738}, "ωB97M-V_dipole_D": 22.86, "ωB97M-V_SMD_solvation_energy_kJ_per_mol": -442.3, "CCSD_T1_diagnostic": 0.0217, "B3LYP-D4_zero_point_energy_kJ_per_mol": 425.5, "symmetry_number": 0.5, "searched": {"relaxations by the learned potential": 528, "constitutions ranked by DFT": 64, "forms that DFT began to relax": 18}, "B3LYP-D4_harmonic_wavenumbers_cm⁻¹": "16 44 52 89 102 116 139 161 164 203 204 248 260 267 289 330 354 375 389 429 505 513 583 591 606 676 723 790 845 893 917 919 933 948 1041 1068 1089 1113 1127 1162 1312 1328 1349 1353 1388 1406 1429 1447 1520 1584 1594 1607 1626 1649 2793 3072 3096 3131 3167 3455 3490 3514 3561", "B3LYP-D4_atoms_Å": "Mo 0.000 0.000 0.000; N 0.595 1.608 1.563; C 1.443 1.083 2.639; C 2.189 -0.159 2.168; O 1.746 -0.698 1.086; O 3.135 -0.609 2.828; H 1.087 2.330 1.033; H -0.250 2.043 1.941; H 0.811 0.774 3.486; H 2.162 1.828 3.012; N 0.285 2.750 -2.570; C 1.329 1.885 -3.172; C 2.239 1.255 -2.113; O 3.319 0.781 -2.508; O 1.825 1.252 -0.909; H -0.287 2.209 -1.855; H 0.698 3.560 -2.093; H 1.921 2.474 -3.883; H 0.824 1.077 -3.722; O -1.004 1.245 -0.745; O 0.350 -1.157 -1.254; O -1.072 -0.784 1.110; H -0.352 3.111 -3.290", "its_clusters_with_outer_waters": [{"hydrogen_bonds_given_to_the_outer_waters": 3, "hydrogen_bonds_taken_from_them": 8, "ωB97M-V_charge_on_them_e": -0.35, "B3LYP-D4_bonds_to_the_centre_Å": {"carboxyl O of C₂H₄NO₂": [2.147], "amine N of C₂H₄NO₂": [2.32], "carboxyl O of C₂H₅NO₂": [2.416], "O": [1.73, 1.732, 1.778]}, "ωB97M-V_chemical_potential_less_that_with_no_outer_waters_kJ_per_mol": -28.9}], "the_first_cluster's_B3LYP-D4_atoms_Å": "Mo 0.000 0.000 0.000; N 0.515 1.371 1.800; C 1.344 0.700 2.803; C 2.138 -0.414 2.146; O 1.696 -0.833 1.019; O 3.144 -0.897 2.701; H 0.987 2.224 1.473; H -0.373 1.671 2.208; H 0.703 0.224 3.562; H 2.023 1.391 3.320; N 0.707 3.610 -1.193; C 1.561 3.068 -2.272; C 2.076 1.675 -1.934; O 2.638 1.031 -2.845; O 1.922 1.263 -0.741; H 0.008 2.887 -0.912; H 1.254 3.853 -0.341; H 2.419 3.737 -2.428; H 0.980 3.029 -3.200; O -0.914 1.396 -0.612; O 0.323 -0.993 -1.382; O -1.149 -0.871 0.957; H 0.176 4.423 -1.536; O 0.590 0.691 -4.756; H 0.763 1.202 -5.561; H 1.395 0.805 -4.206; O -1.492 1.767 -3.248; H -0.747 1.403 -3.783; H -1.265 1.567 -2.308; O 3.784 -1.475 -2.134; H 3.377 -0.594 -2.285; H 4.073 -1.478 -1.202; O -2.770 0.738 2.666; H -2.243 0.108 2.133; H -2.729 1.567 2.141; O 4.801 -1.628 0.608; H 5.631 -2.038 0.894; H 4.246 -1.539 1.418; O 2.057 3.927 1.296; H 1.813 4.646 1.897; H 2.899 3.545 1.664; O -2.484 2.973 0.949; H -1.896 3.643 1.329; H -1.904 2.440 0.350; O 4.545 0.912 4.263; H 4.029 0.212 3.797; H 4.044 1.091 5.073; O 4.376 2.814 2.182; H 4.523 2.174 1.439; H 4.378 2.247 2.985; O 4.587 1.107 0.080; H 4.808 0.171 0.281; H 3.638 1.080 -0.165; O -1.464 4.538 -2.950; H -1.269 4.958 -3.801; H -1.480 3.570 -3.144; O -3.781 0.345 -3.808; H -2.967 0.873 -3.618; H -4.415 0.989 -4.156"}], "run_times": ["a search by a learned potential (OrbMol-v2, with a cheap continuum), with single points by B3LYP-D4 in C-PCM water in PySCF, 5 runs (3 to 22 atoms): 18 to 329 s each on 8 vCPUs (AMD EPYC, Intel Xeon).", "relaxation of the likeliest forms by B3LYP-D4 in C-PCM water, in PySCF, 7 runs (16 to 19 atoms): 70 to 403 s each on 8 vCPUs (AMD EPYC, Intel Xeon).", "a search by a learned potential (OrbMol-v2, with a cheap continuum), with single points and forces by B3LYP-D4 in C-PCM water in PySCF, 2 runs (22 atoms): 453 to 601 s each on 8 vCPUs (AMD EPYC).", "a search by a learned potential (OrbMol-v2, with a cheap continuum and a closed-shell stand-in for the centre), with single points by B3LYP-D4 in C-PCM water in PySCF (22 atoms): 455 s on 8 vCPUs (AMD EPYC).", "a search by a learned potential (OrbMol-v2, with a cheap continuum and a closed-shell stand-in for the centre), with single points and forces by B3LYP-D4 in C-PCM water in PySCF, 2 runs (22 atoms): 381 to 759 s each on 8 vCPUs (AMD EPYC).", "relaxation of the likeliest forms by B3LYP-D4 in C-PCM water, in PySCF, 3 runs (3 to 10 atoms): 17 to 198 s each on 4 vCPUs (AMD EPYC).", "vibrations by B3LYP-D4 in C-PCM water, in PySCF, 2 runs (3 to 10 atoms): 5 to 87 s each on 4 vCPUs (AMD EPYC).", "def2-TZVPD single points in PySCF, in four functionals in SMD water, and in ωB97M-V also in C-PCM and a vacuum, 8 runs (3 to 16 atoms): 11 to 630 s each on 4 vCPUs (AMD EPYC, Intel Xeon).", "vibrations by B3LYP-D4 in C-PCM water, in PySCF, 4 runs (13 to 23 atoms): 181 to 965 s each on 16 vCPUs (AMD EPYC, Intel Xeon).", "a search for forms with more bound waters by a learned potential (OrbMol-v2, with a cheap continuum), with single points by B3LYP-D4 in C-PCM water in PySCF, 2 runs (19 to 26 atoms): 39 to 104 s each on 8 vCPUs (AMD EPYC, Intel Xeon).", "a search of outer waters by a learned potential (OrbMol-v2, with a cheap continuum), 6 runs (46 to 59 atoms): 553 to 1,400 s each on 32 vCPUs (AMD EPYC, Intel Xeon).", "relaxation with outer waters by B3LYP-D4 in C-PCM water, in PySCF, 7 runs (46 to 52 atoms): 357 to 1,069 s each on 16 vCPUs (AMD EPYC).", "a search of outer waters by a learned potential (OrbMol-v2, with a cheap continuum), with a closed-shell stand-in for the centre, 3 runs (49 to 59 atoms): 711 to 2,357 s each on 32 vCPUs (AMD EPYC, Intel Xeon).", "def2-TZVPD single points in PySCF, in three functionals in SMD water, 2 runs (52 to 59 atoms): 717 to 1,299 s each on 32 vCPUs (AMD EPYC).", "def2-TZVPD single points in PySCF, in three functionals in SMD water, 4 runs (46 to 49 atoms): 569 to 1,170 s each on 16 vCPUs (AMD EPYC).", "vibrations with outer waters by B3LYP-D4 in C-PCM water, in PySCF, 8 runs (46 to 59 atoms): 1,447 to 2,980 s each on 32 vCPUs (AMD EPYC, Intel Xeon).", "a search by a learned potential (OrbMol-v2, with a cheap continuum), with single points and forces by B3LYP-D4 in C-PCM water in PySCF (29 atoms): 1,462 s on 16 vCPUs (AMD EPYC).", "relaxation of the likeliest forms by B3LYP-D4 in C-PCM water, in PySCF, 2 runs (26 atoms): 697 to 731 s each on 16 vCPUs (AMD EPYC, Intel Xeon).", "a search by a learned potential (OrbMol-v2, with a cheap continuum and a closed-shell stand-in for the centre), with single points and forces by B3LYP-D4 in C-PCM water in PySCF (29 atoms): 1,548 s on 16 vCPUs (AMD EPYC).", "def2-TZVPD single points in PySCF, in four functionals in SMD water, and in ωB97M-V also in C-PCM and a vacuum, 3 runs (23 atoms): 706 to 729 s each on 8 vCPUs (AMD EPYC).", "relaxation with outer waters by B3LYP-D4 in C-PCM water, in PySCF, 2 runs (59 atoms): 1,254 to 2,034 s each on 32 vCPUs (AMD EPYC)."]}